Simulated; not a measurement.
{"formula": "TlHgSbS3", "space_group": "P2_1/m", "property": "refractive index and optical absorption", "method": {"name": "r²SCAN+rVV10 by independent particles, moved to HSE06's gap, without excitons, local fields, phonons or spin–orbit coupling", "program": "dft", "known_error": "In our tests on 54 crystals with direct gaps over 1.2 eV, it missed the refractive index measured below the gap by 3% on average, while Abbe numbers were about a quarter too high, and absorption near the edge was often only half the measured."}, "notes": ["If p, d or f levels of Tl, Hg and Sb form a band edge, spin–orbit coupling mixes them, which can brighten a weak or forbidden transition, though not one that parity forbids, and can shrink the spread between polarisations.", "The onsets share the error of HSE06's gap. In our tests on 150 semiconductors to which it gave 1 to 4 eV, HSE06 missed the measured gap by 0.3 eV on average, and was up to about 1 eV too narrow in ionic ones.", "The remaining notes are on the crystal's structure and ground state.", "Without spin–orbit coupling, a narrow gap in r²SCAN+rVV10 of a compound of Sb, Te, Hg or Tl can be too wide as well as too narrow."], "caution": "Some of these results are doubtful; see the notes after them.", "values": {"refractive_index_at_long_wavelengths": 3.15, "electronic_permittivity": 9.93, "refractive_index_at_589_nm": 3.97, "refractive_index_at_589_nm_by_polarisation": {"at 29° from a": 3.37, "at 28° from c": 3.87, "along b": 4.57}, "birefringence_at_long_wavelengths": 0.56, "birefringence_at_589_nm": 1.199, "abbe_number": null, "onset_of_direct_absorption_at_1_per_μm_eV": 1.93, "onset_above_band_gap_eV": 0.43, "onset_of_direct_absorption_at_10_per_μm_eV": 2.08, "direct_absorption_at_589_nm_per_μm": 11, "efficiency_of_an_ideal_solar_cell_0.5_μm_thick_by_direct_absorption_percent": 19.6}, "structure": {"cell": {"a": 7.852, "b": 3.972, "c": 10.009, "beta": 88.87}, "sites": [["Tl", "2e", 0.0306, 0.25, 0.1715], ["Hg", "2e", 0.2118, 0.25, 0.5241], ["Sb", "2e", 0.5102, 0.25, 0.172], ["S", "2e", 0.2708, 0.25, 0.7644], ["S", "2e", 0.6732, 0.25, 0.9583], ["S", "2e", 0.8066, 0.25, 0.6251]], "relaxed_in": "r²SCAN+rVV10", "starting_structure": "a calculated one from the Alexandria database"}, "ground_state": {"method": "r²SCAN+rVV10", "program": "dft", "energy_above_hull_meV_per_atom": 66, "magnetic_order": "none"}, "notes_on_the_results": {"notes": ["Every transition is moved up by 0.36 eV, which makes the least direct gap 1.50 eV, as in HSE06. That is also its band gap.", "The transition across r²SCAN+rVV10's least direct gap, at Γ, is forbidden or nearly so: its Kane energy 2|p|²/m is under 0.01 eV. The first transition at that point whose mean Kane energy is 1 eV or more lies 0.48 eV higher.", "Direct absorption that is under 1 per μm, but can still matter in a thick piece, begins at the least direct gap of 1.50 eV.", "Some polarisation reaches 1 per μm at 1.89 eV, and at 1.97 eV all of them do, a spread of 0.08 eV. The first polarisation lies at 21° from a and the last along b, 90° apart.", "Up to 8 eV, the mean ε₂, smoothed by 0.1 eV, has a peak of 14 at 4.5 eV.", "Light of 589 nm lies above the direct gap, so the index there is the real part of a complex one, which we haven't tested and which can change fast with the wavelength. The mean index rises by 0.2239 from 656 to 486 nm, for an Abbe number of 13.2, which doesn't count, since the crystal absorbs at or near those wavelengths.", "Sunlight (AM1.5G) offers 29.1 mA/cm² above the band gap of 1.50 eV, of which a film 500 nm thick on a mirror, with no reflection at its front, absorbs 17.9. With only the radiative loss of a perfect absorber with that gap, a film's efficiency would be 19.6%.", "Spin–orbit coupling, which is left out, narrows the least direct gap by 0.07 eV, and may move the onsets by as much.", "The remaining notes are on the crystal's structure and ground state.", "The crystal's relaxation moved far from the starting structure."]}, "run_times": {"this_property": ["HSE06 single point with band energies (12 atoms, 72 k-points, bands at 6 k-points): 49 s on 16 vCPUs (Intel Xeon).", "r²SCAN+rVV10 single point with independent-particle optics (12 atoms, 60 k-points, 30-point k-mesh for the optics, 123 bands, k·p interpolation between the k-points): 77 s on 4 vCPUs (Intel Xeon).", "r²SCAN+rVV10 single point with independent-particle optics (12 atoms, 60 k-points, 1 k-point for the optics, 19 empty bands): 43 s on 4 vCPUs (Intel Xeon).", "Together these used 21 vCPU-minutes."]}}